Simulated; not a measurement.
{"formula": "CuInZrTe3", "space_group": "Cmcm", "property": "relaxed structure and formation energy", "method": {"name": "r²SCAN+rVV10", "program": "dft", "known_error": "On compounds with a large volume per atom in our tests, it missed measured formation enthalpies by 0.06 eV per atom and volumes by 1.7% on average. Its competing phases and elements may have used any of our builds. Put on one zero, their energies agreed within 0.13 meV per atom in nine of ten, but about one magnetic run in fifty ended in another state."}, "notes": ["A learned potential took the relaxation's first steps, and DFT finished it. No distortion of lower symmetry was looked for, except any that an order of spins or orbitals brings, so the crystal may be unstable against one.", "The values with spin–orbit coupling rest on a further run, with no atom moved. All the others leave it out.", "The hull is built from a list of measured and predicted phases of these elements, in the same method. Most of those were relaxed by a learned potential and then loosely by DFT, which in a few left the potential's cell as it was.", "In our tests the cohesive energies of 22 transition metals missed by 0.4 eV per atom on average, and a compound carries its elements' errors in proportion.", "A label such as Te1 counts that element's sites, in the structure's order.", "Our list of phases has no other structure of this formula, so none was compared.", "r²SCAN+rVV10 puts Cu's and Ag's filled d levels too high, so such a compound's gap is typically 0.6 to 1.1 eV too narrow, and can close."], "caution": "Some of these results are doubtful; see the notes after them.", "structure": {"cell": {"a": 4.049, "b": 14.91, "c": 10.705}, "sites": [["Cu", "4c", 0, 0.4676, 0.25], ["In", "4c", 0, 0.7549, 0.25], ["Zr", "4a", 0, 0, 0], ["Te", "4c", 0, 0.077, 0.25], ["Te", "8f", 0, 0.3638, 0.0563]], "relaxed_in": "r²SCAN+rVV10", "before_relaxation": {"source": "a calculated one from the Open Quantum Materials Database", "space_group": "Cmcm", "cell": {"a": 4.045, "b": 15.142, "c": 10.758}, "sites": [["Cu", "4c", 0, 0.4663, 0.25], ["In", "4c", 0, 0.7566, 0.25], ["Zr", "4a", 0, 0, 0], ["Te", "4c", 0, 0.077, 0.25], ["Te", "8f", 0, 0.3637, 0.0543]]}}, "values": {"formation_energy_eV_per_atom": -0.624, "energy_above_hull_meV_per_atom": 50, "cohesive_energy_eV_per_atom": 4.0, "band_gap_eV": 0.0, "states_at_fermi_level_per_eV_per_atom": 0.04, "unenhanced_sommerfeld_coefficient_mJ_per_K2_per_mol_of_atoms": 0.09, "density_g_per_cm3": 6.7, "volume_Å3_per_atom": 26.93, "magnetic_order": "none", "formation_energy_with_spin_orbit_eV_per_atom": -0.616, "band_gap_with_spin_orbit_eV": 0.0, "states_at_fermi_level_with_spin_orbit_per_eV_per_atom": 0.07, "dimensions_of_bonding": 3, "is_polar": false, "nearest_neighbours_Å": {"Cu–Te": 2.59, "Zr–Te": 2.91, "In–Te": 3.32}, "neighbours": {"Cu": "4 Te (2 at 2.59 and 2 at 2.60 Å) and 4 Zr at 3.39 Å [CuTe₄ tetrahedron, angles 102 to 112°]", "In": "8 Te (4 at 3.32, 2 at 3.34 and 2 at 3.73 Å)", "Zr": "6 Te (2 at 2.91 and 4 at 2.93 Å) and 4 Cu at 3.39 Å [ZrTe₆ octahedron, angles 85 to 95°]", "Te1": "2 Cu at 2.60 Å (102° apart), 2 Zr at 2.91 Å and 2 In at 3.34 Å", "Te2": "1 Cu at 2.59 Å, 2 Zr at 2.93 Å and 3 In (2 at 3.32 and 1 at 3.73 Å)"}, "shortest_distances_of_other_pairs_Å": {"Cu–In": 3.76}, "lowest_mixture_of_other_formulas": [{"formula": "ZrTe2", "space_group": "P-3m1", "share_of_atoms": 0.5, "formation_energy_eV_per_atom": -1.057, "structure_is_from": "the Materials Project"}, {"formula": "InTe", "space_group": "R3m", "share_of_atoms": 0.333, "formation_energy_eV_per_atom": -0.439, "structure_is_by_analogy": true}, {"formula": "Cu", "share_of_atoms": 0.167}], "energy_above_that_mixture_meV_per_atom": 50}, "notes_on_the_results": {"notes": ["The states at the Fermi level are averaged over about 0.1 eV. Its bands overlap so little that this average may be what gives it most of them, so they and the Sommerfeld coefficient are only rough.", "Through its 4 Te, Cu shares edges with 3 In and 4 Zr, and corners with 2 Cu (Cu–Te–Cu 102°) and 4 In. Through its 8 Te, In shares faces with 2 In, edges with 3 Cu, 4 In and 6 Zr, and corners with 4 Cu and 4 Zr. Through its 6 Te, Zr shares edges with 4 Cu, 6 In and 2 Zr, and corners with 4 In and 2 Zr (Zr–Te–Zr 134°).", "The formation energy is relative to fcc Cu, fcc In, ω-Zr (lower in r²SCAN+rVV10 than its usual form) and trigonal Te.", "No lower state came from starting with parallel spins.", "Any gap is under 0.05 eV, as the valence and conduction bands touch or nearly do.", "With spin–orbit coupling it has no gap, as the valence and conduction bands overlap by at least 0.07 eV. Without it there is none, as they overlap by at least 0.02 eV. The two overlaps come from different k-points, so a change in them needn't all be the coupling's."]}, "run_times": {"relaxation_and_ground_state": ["The learned potential PET-MAD, first guess at the structure, which DFT may not use (12 atoms): 15 s on 4 vCPUs (AMD EPYC).", "r²SCAN+rVV10 single point, 2 runs (12 atoms): 12 s (120 k-points, light settings) and 28 s (48 k-points, spin-polarised) on 4 vCPUs (AMD EPYC).", "r²SCAN+rVV10 single point, 2 runs (12 atoms, 120 k-points, spin-polarised, light settings): 11 to 12 s each on 16 vCPUs (AMD EPYC).", "r²SCAN+rVV10 relaxation, 2 runs (12 atoms): 19 s (288 k-points, 2 steps) and 29 s (120 k-points, 7 steps) on 16 vCPUs (AMD EPYC).", "r²SCAN+rVV10 single point with band energies, 5 runs (12 atoms, 144 k-points): from 12 s (bands at 17 k-points) to 35 s (bands at 444 k-points) on 16 vCPUs (AMD EPYC), summing to 99 s.", "r²SCAN+rVV10 single point with density of states (12 atoms, 81 k-points, 648-point k-mesh for the density of states): 20 s on 16 vCPUs (AMD EPYC).", "r²SCAN+rVV10+SOC single point with density of states (12 atoms, 81 k-points, 648-point k-mesh for the density of states): 4.5 min on 16 vCPUs (AMD EPYC).", "r²SCAN+rVV10+SOC single point with band energies (12 atoms, 81 k-points, bands at 11 k-points): 22 s on 16 vCPUs (AMD EPYC).", "Together these used 2.2 vCPU-hours."]}}